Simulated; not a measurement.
{"formula": "InBr3", "space_group": "C2/m", "property": "relaxed structure and ground state", "method": {"name": "B3LYP", "program": "dft", "in_general": "The crystal is relaxed with density functional theory in a plane-wave PAW code, using B3LYP, a hybrid functional that was fitted to molecules, with a fifth of exact exchange, with spin. DFT starts from a learned potential's guess (PET-MAD or PET-OMat) where that lies near the starting structure, and from the starting structure too where the guess goes far. A few collinear magnetic orders are tried wherever a moment survives, and the relaxation keeps the starting symmetry unless such an order lowers it. All this is at 0 K, for perfectly ordered crystals, without zero-point energy, spin–orbit coupling, a Hubbard U or long-range dispersion forces. Here r²SCAN relaxes each crystal first and searches its magnetic orders. B3LYP then relaxes it again on a coarser k-mesh, and its energy is corrected to the usual mesh by the change that r²SCAN shows between the two. In HSE06, where we tested it, that leaves an error of about 2 meV per atom in an insulator, and up to 20 in a metal. Where both functionals give a crystal no moments and a gap of over 0.15 eV, and r²SCAN shows that the coarser mesh displaces its structure, that is corrected in the same way."}, "caution": "Some of these results are doubtful; see the notes after them.", "values": {"volume_Å3_per_atom": 56.55, "density_g_per_cm3": 2.6, "formation_energy_eV_per_atom": -0.954, "band_gap_eV": 4.14, "least_direct_gap_eV": 4.16, "magnetic_order": "none"}, "structure": {"cell": {"a": 7.005, "b": 12.132, "c": 10.85, "beta": 101.08}, "sites": [["In", "4g", 0, 0.1667, 0], ["Br", "4i", 0.1818, 0, 0.1472], ["Br", "8j", 0.2751, 0.181, 0.8528]], "relaxed_in": "B3LYP", "starting_structure": "a measured one from the Crystallography Open Database", "before_relaxation": {"space_group": "C2/m", "cell": {"a": 6.646, "b": 11.641, "c": 6.633, "beta": 108.99}, "sites": [["In", "4g", 0, 0.1666, 0], ["Br", "4i", 0.2309, 0, 0.2462], ["Br", "8j", 0.2466, 0.1746, 0.7579]]}}, "measured": ["The calculation began from the structure of COD 1539511 (Staffel and Meyer, Zeitschrift für anorganische und allgemeine Chemie 563, 27, 1988)."], "notes_on_the_results": {"notes": ["Relaxed InBr₃: space group C2/m, 8 atoms in the primitive cell, 56.55 Å³ per atom, 2.60 g/cm³", "Neighbours: In has 6 Br at 2.74 Å [InBr₆ octahedron, angles 85 to 95°]. Br1 has 2 In at 2.74 Å (95° apart). Br2 has 2 In at 2.74 Å (95° apart).", "The strongest bonds, judged by their lengths, form layers, and the shortest contact between those is Br–Br at 7.78 Å.", "Formation energy: −0.954 eV per atom, from tetragonal In (space group I4/mmm) and solid Br₂ (space group Cmce).", "Magnetism: no moments.", "r²SCAN had relaxed the crystal to 33.11 Å³ per atom.", "Band gap (B3LYP): 4.14 eV, indirect, from a point near k = (0.12, 0, −0.03) to Γ. At their nearest, the two edges' k-points lie 0.11 Å⁻¹ apart. The least direct gap is 4.16 eV, at Γ. On this structure r²SCAN's gap is 3.31 eV, from a point near k = (0.4, 0.75, −0.17) to Γ, and its least direct gap is 3.35 eV. Here k is in the reciprocal axes of the conventional cell."], "on_the_method": {"caveats": ["Its layers, chains or molecules are all but unbound in this functional, so its volume probably depends on where the relaxation stopped."]}}, "run_times": {"this_calculation": ["r²SCAN single point, 3 runs (8 atoms): from 7 s (12 k-points) to 15 s (81 k-points) on 4 vCPUs (AMD EPYC), summing to 37 s.", "r²SCAN relaxation (8 atoms, 32 k-points, 6 steps): 19 s on 4 vCPUs (AMD EPYC).", "r²SCAN relaxation (8 atoms, 160 k-points, 2 steps): 6 s on 16 vCPUs (Intel Xeon).", "B3LYP relaxation, 2 runs (8 atoms): 14 s (12 k-points, 2 steps) and 1.7 min (18 k-points, 21 steps) on 16 vCPUs (Intel Xeon).", "r²SCAN single point with band energies (8 atoms, 24 k-points, bands at 68 k-points): 9 s on 16 vCPUs (Intel Xeon).", "r²SCAN single point with band energies, 2 runs (8 atoms, 24 k-points): 8 s (bands at 15 k-points) and 13 s (bands at 42 k-points) on 4 vCPUs (AMD EPYC).", "B3LYP single point with band energies (8 atoms, 12 k-points, bands at 6 k-points): 16 s on 16 vCPUs (Intel Xeon).", "Together these used 44 vCPU-minutes."]}}